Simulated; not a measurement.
{"formula": "La2OS2", "space_group": "Ibam", "property": "Bader charges", "method": {"name": "r²SCAN, with Bader's analysis of the density", "program": "our DFT code", "known_error": "In our tests on over 100 crystals, our DFT code's and VASP's mean charges of an element differed by 0.01 e in the median, and by about 0.3 e at most, in perchlorates, where our DFT code's match a calculation with all the electrons."}, "notes": ["A Bader charge is not an oxidation state: in a salt it's usually smaller, and in an alloy it also counts how the atoms share the space.", "Our own script averages the atoms' charges, and gives any maximum of the density on a bond between two like atoms of a non-metal or metalloid to those atoms.", "The remaining notes are on the crystal's structure and ground state.", "The gap in r²SCAN is typically 20 to 30% too narrow, by our tests."], "caution": "The crystal's structure or ground state is in some doubt; see the notes after the results.", "values": {"mean_charges_e": {"La": 2.01, "O": -1.34, "S": -1.34}, "mean_basin_volumes_Å3": {"La": 20.4, "O": 12.5, "S": 29.9}}, "structure": {"cell": {"a": 6.516, "b": 11.687, "c": 5.938}, "sites": [["La", "8j", 0.2111, 0.1077, 0], ["O", "4a", 0, 0, 0.25], ["S", "8j", 0.1636, 0.3551, 0]], "relaxed_in": "r²SCAN", "starting_structure": "a calculated one from the Alexandria database"}, "ground_state": {"method": "r²SCAN", "program": "our DFT code", "energy_above_hull_meV_per_atom": 26, "magnetic_order": "none"}, "notes_on_the_results": {"notes": ["The remaining notes are on the crystal's structure and ground state.", "The crystal lies 26 meV per atom above another structure of this formula, one from the Materials Project in space group P2_1/c."]}, "run_times": {"this_property": ["Our DFT code, r²SCAN single point with Bader charges (10 atoms, 200 k-points): 21 s on 4 vCPUs (Intel Xeon)."]}}